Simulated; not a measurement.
{"formula": "AlPSe4", "space_group": "P-42c", "property": "surface energy and band edges", "of": {"face": "(0 0 1)", "termination": "2 Se, with AlP at 1.23 Å beneath it as cut"}, "method": {"name": "r²SCAN+rVV10 on a slab, with HSE06 for the band edges that are marked so", "program": "dft", "known_error": "In our tests on ten faces, ionisation energies were on average 0.4 eV off in HSE06 and 0.8 in r²SCAN, and up to 1.1 and 1.7 too low (MgO), and seven faces' affinities 0.3 and 0.4 eV off on average, and up to 0.9 and 1.2; the surface energy is untested."}, "notes": ["Layers, chains or molecules can stay where the learned potential left them, with forces under the limit, so the outer atoms' moves are unsure.", "The cut breaks no bond between nearest neighbours.", "The slab is bare and stoichiometric. A learned potential (PET-OMat) chose its cut and starting positions, from which r²SCAN+rVV10 relaxed it, with its middle held. A reconstruction may have been missed.", "The remaining notes are on the crystal's structure and ground state.", "The gap in r²SCAN+rVV10 is typically 20 to 30% too narrow, by our tests."], "values": {"surface_energy_J_per_m2": 0.17, "ionisation_energy_eV": 5.88, "electron_affinity_eV": 4.08, "ionisation_energy_hse06_eV": 6.21, "electron_affinity_hse06_eV": 3.79, "gap_at_face_eV": 1.79, "tensile_surface_stress_averaged_over_directions_N_per_m": 0.2, "outer_atoms_move_out_from_slab_middle_A": {"Se": 0.02}}, "structure": {"cell": {"a": 6.046, "c": 9.042}, "sites": [["Al", "2a", 0, 0, 0.25], ["P", "2b", 0.5, 0, 0.25], ["Se", "8n", 0.2048, 0.271, 0.6134]], "relaxed_in": "r²SCAN+rVV10", "starting_structure": "a guess, made by putting other elements into another crystal's structure, and relaxing or resizing it with learned potentials", "slab": {"atoms": 36, "thickness_A": 27.1, "surface_cell": {"a": 6.05, "b": 6.05, "gamma": 90.0}}}, "ground_state": {"method": "r²SCAN+rVV10", "program": "dft", "energy_above_hull_meV_per_atom": 0, "magnetic_order": "none"}, "run_times": {"this_property": ["The learned potential PET-OMat, first guess at the structure, which DFT may not use (12 atoms): 8 s on 4 vCPUs (Intel Xeon).", "The learned potential PET-OMat, screening and relaxations of candidate slabs, 2 runs (at most 128 atoms): 3.0 min (1 face) and 6.5 min (12 faces) on 16 vCPUs (AMD EPYC).", "r²SCAN+rVV10 relaxation in a fixed cell, 5 runs (cell with vacuum): from 14 s (36 atoms, 9 k-points, 2 steps) to 5.0 min (72 atoms, 8 k-points, 10 steps) on 16 vCPUs (AMD EPYC), summing to 9.3 min.", "r²SCAN+rVV10 single point, 5 runs: from 13 s (12 atoms, 36 k-points) to 31 s (24 atoms, 16 k-points, cell with vacuum) on 4 vCPUs, summing to 1.7 min.", "r²SCAN+rVV10 single point, 9 runs: from 15 s (36 atoms, 16 k-points, cell with vacuum) to 5.0 min (72 atoms, 27 k-points, cell with vacuum) on 16 vCPUs (AMD EPYC), summing to 16 min.", "r²SCAN+rVV10 single point with band energies, 2 runs (bands at 11 k-points, cell with vacuum): 26 s (36 atoms, 16 k-points) and 4.5 min (72 atoms, 27 k-points) on 16 vCPUs (AMD EPYC).", "r²SCAN+rVV10 single point with band energies (12 atoms, 32 k-points, bands at 1 k-point): 9 s on 4 vCPUs (Intel Xeon).", "HSE06 single point with band energies (12 atoms, 32 k-points, bands at 2 k-points): 41 s on 16 vCPUs (AMD EPYC).", "HSE06 single point, 2 runs (4 k-points, cell with vacuum): 21 s (24 atoms) and 4.8 min (48 atoms) on 16 vCPUs (AMD EPYC).", "Together these used 12 vCPU-hours.", "These runs were for 3 cuts of its faces together."]}}